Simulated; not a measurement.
{"formula": "MnNi", "space_group": "Pm-3m", "property": "magnetocrystalline anisotropy and orbital moments", "method": {"name": "r²SCAN with spin–orbit coupling, by second variation with a local stand-in for r²SCAN's exchange–correlation kernel in the spins' response", "program": "dft", "known_error": "We haven't tested its orbital moments against measurements."}, "notes": ["These values belong to the calculated collinear order, which may well not be the real one, and another order would have others.", "Orbital moments are means over a site's atoms, within atomic spheres, in second variation, and positive where parallel to the atom's spin.", "The finest k-mesh has 1,458 points, with 28 empty bands and a smearing of 0.1 eV.", "The remaining notes are on the crystal's structure and ground state.", "r²SCAN can give a metal moments that are too large, or that the real one lacks, and can choose the wrong order.", "r²SCAN's large moments on Mn made several metals' volumes over 5% too large in our tests."], "values": {"anisotropy_constant_MJ_per_m3": null, "spin_magnetisation_T": 2.25, "orbital_moments_μB": {"spins along a": {"Mn": 0.007, "Ni": 0.048}}}, "structure": {"cell": {"a": 2.921}, "sites": [["Mn", "1a", 0, 0, 0], ["Ni", "1b", 0.5, 0.5, 0.5]], "relaxed_in": "r²SCAN", "starting_structure": "a calculated one from the Materials Project"}, "ground_state": {"method": "r²SCAN", "program": "dft", "energy_above_hull_meV_per_atom": 0, "magnetic_order": "ferromagnetic"}, "notes_on_the_results": {"notes": ["Spin–orbit coupling is added to the collinear state by second variation. In r²SCAN the spin moments within atomic spheres are Mn 3.78, Ni 1.02 μB.", "The crystal and its order are cubic, so to second order in the coupling no direction is favoured. The fourth-order constant that is left isn't calculated. In a metal it is usually some hundredths of a MJ/m³, but can be much more where an atom has a large orbital moment."]}, "run_times": {"this_property": ["r²SCAN single point with force-theorem magnetic anisotropy (2 atoms, 1,458 k-points, spin-polarised): 6 s on 4 vCPUs (AMD EPYC)."]}}